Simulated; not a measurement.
{"formula": "Cs3PuF7", "space_group": "Cm", "property": "Bader charges", "method": {"name": "r²SCAN+U (U = 1 eV on Pu), with Bader's analysis of the density", "program": "our DFT code", "known_error": "In our tests on over 100 crystals, our DFT code's and VASP's mean charges of an element differed by 0.01 e in the median, and by about 0.3 e at most, in perchlorates, where our DFT code's match a calculation with all the electrons."}, "notes": ["A Bader charge is not an oxidation state: in a salt it's usually smaller, and in an alloy it also counts how the atoms share the space.", "Our own script averages the atoms' charges, and gives any maximum of the density on a bond between two like atoms of a non-metal or metalloid to those atoms.", "The values leave out spin–orbit coupling.", "The remaining notes are on the crystal's structure and ground state.", "An order of f orbitals can distort a crystal far more here than it really does.", "With spin–orbit coupling a gap in r²SCAN+U is usually too narrow, so it needn't be nearer the real one than the gap without.", "r²SCAN+U can choose the wrong magnetic order, or give one to a crystal that really has none."], "caution": "The crystal's structure or ground state is in some doubt; see the notes after the results.", "values": {"mean_charges_e": {"Cs": 0.92, "Pu": 2.76, "F": -0.79}, "mean_basin_volumes_Å3": {"Cs": 36.8, "Pu": 15.8, "F": 17.3}}, "structure": {"cell": {"a": 9.98, "b": 9.071, "c": 7.521, "beta": 130.18}, "sites": [["Cs", "2a", 0, 0, 0], ["Cs", "4b", 0.0134, 0.2693, 0.5611], ["Pu", "2a", 0.5507, 0, 0.1036], ["F", "2a", 0.3682, 0, 0.1769], ["F", "2a", 0.6938, 0, 0.9708], ["F", "2a", 0.8325, 0, 0.4452], ["F", "4b", 0.1178, 0.278, 0.2711], ["F", "4b", 0.3817, 0.16, 0.8194]], "relaxed_in": "r²SCAN+U (U = 1 eV on Pu)", "starting_structure": "a calculated one from the Alexandria database"}, "ground_state": {"method": "r²SCAN+U", "program": "our DFT code", "energy_above_hull_meV_per_atom": 14, "magnetic_order": "ferromagnetic", "kind_of_order_is_decided_in_this_method": false}, "notes_on_the_results": {"notes": ["The basins leave out 5% of the cell, where the density is under 0.001 electrons per bohr³.", "The remaining notes are on the crystal's structure and ground state.", "The crystal lies 14 meV per atom above another structure of this formula, one built by analogy with a form of Cs₃NpF₇, in space group Cm too but with its atoms arranged differently.", "The ground state's moments on plutonium are the spins alone, without the orbital moments that spin–orbit coupling brings. The real moments on plutonium, and their order, may be quite different, or they may vanish.", "The magnetic order is undecided, since the lowest states are too close to rank with confidence.", "An order of the f orbitals strains the crystal by up to 1.1% and shifts atoms by up to 0.07 Å, which is averaged out in the structure that is given."]}, "run_times": {"this_property": ["Our DFT code, r²SCAN+U single point with Bader charges (11 atoms, 180 k-points, spin-polarised): 72 s on 16 vCPUs (AMD EPYC)."]}}